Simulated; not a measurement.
{"formula": "EuTe", "space_group": "Fm-3m", "property": "the optical frequencies, with the atoms that move in each", "method": {"name": "lattice dynamics at Γ, starting from the crystal as relaxed in vdW-DF3-opt2", "program": "VASP 6.6.1", "run_in": "vdW-DF3-opt2", "as_run": ["VASP calculated the vibrations at Γ from displacements in vdW-DF3-opt2, for the relaxed crystal, in its magnetic order."], "in_general": "The harmonic frequencies at the zone centre of the primitive cell are calculated in the ground state's own method and magnetic order, for a metal or an insulator. They leave out the longitudinal shift, anharmonicity and the rest of the zone, so they can't show that a crystal is stable. Against 15 or more crystals' measurements, r²SCAN's and HSE06's highest frequency was typically 2 or 3% off, more if soft. Our DFT code gives the force constants, or VASP the forces on displaced atoms, from which our own scripts take them. The scripts impose the crystal's symmetry and the acoustic sum rule, and find the modes.", "caveats": ["The ground state's runs didn't search the filling of the open d or f shell, so a state of lower energy, perhaps with a gap, may have been missed."]}, "notes": ["VASP calculated the vibrations at Γ from displacements in vdW-DF3-opt2, for the relaxed crystal, in its magnetic order."], "structure": {"cell": {"a": 6.447}, "sites": [["Eu", "4a", 0, 0, 0], ["Te", "4b", 0.5, 0.5, 0.5]], "relaxed_in": "vdW-DF3-opt2", "starting_structure": "a measured one from the Crystallography Open Database"}, "values": {"lowest_optical_vibration_at_Γ_in_cm⁻¹": 120, "highest_vibration_at_Γ_without_the_longitudinal_shift_in_cm⁻¹": 120}, "notes_on_the_results": {"notes": ["Optical vibrations at Γ in cm⁻¹: 120 (×3). Its kinetic energy is 54% Te and 46% Eu.", "Each element's frequency in cm⁻¹, if one of its atoms moved in every primitive cell, all in step, with the other atoms held, as a root mean square over sites and directions: Eu 81 and Te 89. The root mean square of all the frequencies at Γ, with the three acoustic ones as zero, is 85 cm⁻¹."]}, "run_times": {"this_calculation": ["VASP, vdW-DF3-opt2 forces in one displaced cell for Γ phonons, 2 runs (2 atoms, 15×15×15 k-mesh, spin-polarised): 4.0 to 5.3 min each on 16 vCPUs (Intel Xeon)."]}}